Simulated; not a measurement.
{"formula": "CaAu7Ga2Sn2", "space_group": "Cmmm", "property": "plasma frequency and Fermi velocity", "method": {"name": "r²SCAN", "program": "The DFT code and BoltzTraP2 26.3.1", "known_error": "In our tests on 28 metals, its plasma frequencies missed the measured ones by 13% in the median and were mostly too high, most of all in the magnets Fe and FeSn, at 1.7 and 2.6 times the measured."}, "notes": ["BoltzTraP2 interpolated the bands from 4827 irreducible k-points. The sums over the Fermi surface are at 300 K, without spin–orbit coupling. The plasma frequency is Drude's, unscreened. All electrons are taken to have one mean free path λ, which isn't calculated. Correlations that make electrons heavier are left out."], "caution": "The crystal's structure or ground state is in some doubt; see the notes after the results.", "values": {"plasma_frequency_eV": 5.04, "rms_fermi_velocity_1e5_m_per_s": 8.19, "resistivity_times_mean_free_path_1e-16_ohm_m2": 16.9, "lowest_plasma_frequency_eV": 4.7, "highest_plasma_frequency_eV": 5.24, "resistivity_times_mean_free_path_along_best_axis_1e-16_ohm_m2": 15.9, "resistivity_times_mean_free_path_along_worst_axis_1e-16_ohm_m2": 19.0}, "structure": {"cell": {"a": 6.408, "b": 7.181, "c": 10.51}, "sites": [["Ca", "2a", 0, 0, 0], ["Au", "2b", 0.5, 0, 0], ["Au", "4j", 0, 0.3096, 0.5], ["Au", "8m", 0.25, 0.25, 0.1731], ["Ga", "4l", 0, 0.5, 0.2798], ["Sn", "4k", 0, 0, 0.3434]], "relaxed_in": "r²SCAN", "starting_structure": "a calculated one from the Alexandria database"}, "ground_state": {"method": "r²SCAN", "program": "dft", "energy_above_hull_meV_per_atom": 122, "magnetic_order": "none"}, "notes_on_the_results": {"notes": ["The plasma frequency is 5.24 eV along b, 5.18 along a and 4.70 along c, with a root mean square of 5.04. On their own k-mesh, these sums have 0.29 states per eV and atom at the Fermi level.", "The resistivity times λ is 15.9 × 10⁻¹⁶ Ω m² along b, 16.3 along a and 19.0 along c, with a harmonic mean of 16.9.", "The remaining notes are on the crystal's structure and ground state.", "The crystal's relaxation began in space group C2/m with 12 atoms in the primitive cell, and ended within 0.03 Å of the higher symmetry of space group Cmmm.", "Started from a learned potential's guess instead, DFT relaxes the crystal into another form, with space group C2/m and 20.81 Å³ per atom, which is 18 meV per atom lower, and which the energy above the hull doesn't count."]}, "run_times": {"this_property": ["r²SCAN single point with band energies, 15 runs (12 atoms, 180 k-points): from 17 s (bands at 113 k-points) to 2.1 min (bands at 805 k-points) on 16 vCPUs, summing to 14 min.", "BoltzTraP2, band interpolation and Boltzmann transport, 4 runs (12 atoms): from 6 s (6 bands, 113 irreducible k-points) to 29 s (7 bands, 1,783 irreducible k-points) on 4 vCPUs (AMD EPYC), summing to 51 s.", "BoltzTraP2, band interpolation and Boltzmann transport (12 atoms, 7 bands, 4,827 irreducible k-points): 59 s on 32 vCPUs (AMD EPYC).", "Together these used 4.4 vCPU-hours."]}}